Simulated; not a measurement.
{"formula": "CuMg2GaS4", "space_group": "I-42m", "property": "surface energy and band edges", "of": {"face": "(0 0 1)", "termination": "half a plane of Mg, with 2 S at 1.46 Å beneath it as cut"}, "method": {"name": "r²SCAN on a slab, with HSE06 for the band edges that are marked so", "program": "dft", "known_error": "In our tests on ten faces, ionisation energies were on average 0.4 eV off in HSE06 and 0.8 in r²SCAN, and up to 1.1 and 1.7 too low (MgO), and seven faces' affinities 0.3 and 0.4 eV off on average, and up to 0.9 and 1.2; the surface energy is untested."}, "notes": ["The band edges are the crystal's own, and leave out the face's states in the gap.", "The cut leaves half of one plane on each side, and a face that ends in a whole plane can have very different values.", "The cut breaks 13.3 Mg–S (2.43 Å) bonds per nm², for the two new faces together.", "The slab is bare and stoichiometric. A learned potential (PET-OMat) chose its cut and starting positions, from which r²SCAN relaxed it, with its middle held. A reconstruction may have been missed.", "The remaining notes are on the crystal's structure and ground state.", "r²SCAN puts Cu's and Ag's filled d levels too high, so such a compound's gap is typically 0.6 to 1.1 eV too narrow, and can close."], "caution": "Some of these results are doubtful; see the notes after them.", "structure": {"cell": {"a": 5.494, "c": 10.919}, "sites": [["Cu", "2a", 0, 0, 0], ["Mg", "4d", 0, 0.5, 0.25], ["Ga", "2b", 0, 0, 0.5], ["S", "8i", 0.2464, 0.2464, 0.384]], "relaxed_in": "r²SCAN", "starting_structure": "a calculated one, made by putting other elements into a structure from the Materials Project or the Crystallography Open Database and relaxing it with the learned potential PET-OMat", "slab": {"atoms": 32, "thickness_A": 21.8, "surface_cell": {"a": 5.49, "b": 5.49, "gamma": 90.0}}}, "values": {"surface_energy_J_per_m2": 1.05, "ionisation_energy_eV": 6.56, "electron_affinity_eV": 4.5, "ionisation_energy_hse06_eV": 7.34, "electron_affinity_hse06_eV": 4.38, "gap_at_face_eV": 1.69, "filled_surface_states_above_valence_top_eV": 0.37, "tensile_surface_stress_averaged_over_directions_N_per_m": -1.4, "outer_atoms_move_out_from_slab_middle_A": {"Mg": -1.96}}, "ground_state": {"method": "r²SCAN", "program": "dft", "energy_above_hull_meV_per_atom": 38, "magnetic_order": "none"}, "notes_on_the_results": {"notes": ["Relaxing moves Mg atoms by up to 2.0 Å, so the values are of a face that has rearranged, and may no longer end as it was cut.", "Another cut of this face gives 0.99 J/m², as the mean of its two sides.", "Another cut of this face, which the learned potential puts about as low or lower, wasn't calculated to the end or failed a check."]}, "run_times": {"this_property": ["The learned potential PET-OMat, first guess at the structure, which DFT may not use (8 atoms): 13 s on 4 vCPUs (AMD EPYC).", "The learned potential PET-OMat, screening and relaxations of candidate slabs, 3 runs (at most 128 atoms): from 50 s (1 face) to 5.3 min (13 faces) on 16 vCPUs, summing to 7.4 min.", "r²SCAN single point, 11 runs: from 8 s (40 atoms, 9 k-points, cell with vacuum) to 2.8 min (64 atoms, 49 k-points, cell with vacuum) on 16 vCPUs, summing to 8.0 min.", "r²SCAN single point, 9 runs: from 16 s (8 atoms, 80 k-points) to 92 s (32 atoms, 16 k-points, cell with vacuum) on 4 vCPUs (Intel Xeon), summing to 7.0 min.", "r²SCAN single point, 2 runs: 13 s (8 atoms, 63 k-points) and 32 s (24 atoms, 9 k-points, cell with vacuum) on 4 vCPUs (Intel Xeon).", "r²SCAN relaxation in a fixed cell (24 atoms, 9 k-points, cell with vacuum, 5 steps): 29 s on 4 vCPUs (Intel Xeon 6975P-C).", "r²SCAN relaxation in a fixed cell, 7 runs (cell with vacuum): from 13 s (48 atoms, 9 k-points, 4 steps) to 58 s (80 atoms, 6 k-points, 4 steps) on 16 vCPUs, summing to 3.5 min.", "r²SCAN single point with band energies, 4 runs (cell with vacuum): from 35 s (64 atoms, 9 k-points, bands at 16 k-points) to 3.3 min (80 atoms, 8 k-points, bands at 18 k-points) on 16 vCPUs, summing to 6.0 min.", "r²SCAN single point with band energies (8 atoms, 75 k-points, bands at 1 k-point): 8 s on 4 vCPUs (Intel Xeon).", "HSE06 single point with band energies (8 atoms, 75 k-points, bands at 2 k-points): 17 s on 16 vCPUs (AMD EPYC).", "HSE06 single point, 4 runs (cell with vacuum): from 41 s (24 atoms, 4 k-points) to 2.3 min (48 atoms, 4 k-points) on 16 vCPUs (Intel Xeon), summing to 5.8 min.", "Together these used 8.8 vCPU-hours.", "These runs were for 5 cuts of its faces together."]}}